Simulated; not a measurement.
{"formula": "Mg2VWO6", "space_group": "P1", "property": "orbital make-up of the electronic states", "method": {"name": "r²SCAN+U (U = 1 eV on V and 3 eV on W), with Löwdin's projections of the states", "program": "our DFT code", "known_error": "In our tests on eleven compounds of Cr to Ni, VASP's U, which acts on other orbitals than our DFT code's, gave the d states 1 to 9 points more of the valence edge, in one made the lowest empty state another band's, and moved the d states' centre up by up to 0.4 eV and the anion's p down by up to 0.6 in the five where those were compared, while another choice of orbitals often changes a share by 10 to 60% of itself."}, "notes": ["Our DFT code projects the states on free atoms' orbitals, made orthogonal by Löwdin's method, and our own script averages over energy, so counts and shares are approximate.", "A shell's centre is the mean energy of the middle 80% of its filled states, over all its element's atoms, and its marks are the means around their 10% and 90% points. Its count includes its share of the bonds, so a formally empty shell has one too.", "What a shell has below the lowest energy that is counted, as in the 2s bands of N, O and F, is left out, so its count can be short.", "Energies are from the valence-band top, and states are counted down to −12 eV. A shell may have gaps between its marks, so its centre is a mean and needn't be a level. Weight in a distant band can pull a mark far out, and the centre too.", "The U lowers the filled states of the shell that it acts on and raises the empty ones, so these figures depend on its size.", "The shares of the highest filled and the lowest empty state are means over any states that are degenerate with them. Those within 0.3 eV can differ, since a flatter band nearby can outweigh that state.", "The rest of the states lies in shells that aren't named, such as most elements' outer s, or in no orbital, as between the atoms. Most metals' empty p shells aren't projected on, so their neighbours' counts and shares take in part of that weight.", "These states are calculated without spin–orbit coupling, which would split W 5d.", "The remaining notes are on the crystal's structure and ground state.", "The gap in r²SCAN+U may be too narrow, but a U on Mo or W can also open a gap in a crystal that is really a metal.", "The magnetic orders were compared without spin–orbit coupling, which is strong on W, and can change which is lowest.", "r²SCAN+U can choose the wrong magnetic order, or give one to a crystal that really has none."], "caution": "The crystal's structure or ground state is in some doubt; see the notes after the results.", "values": {"filled_shells": {"V 3d": {"electrons_per_atom": 3.1, "centre_eV": -2.73, "lower_mark_eV": -6.6, "upper_mark_eV": -0.5}, "W 5d": {"electrons_per_atom": 3.2, "centre_eV": -5.69, "lower_mark_eV": -7.5, "upper_mark_eV": -0.6}, "O 2p": {"electrons_per_atom": 5.1, "centre_eV": -4.75, "lower_mark_eV": -7.0, "upper_mark_eV": -3.1}}, "shares_within_0.3_eV_of_the_valence_band_top_percent": {"O 2p": 38, "W 5d": 38, "V 3d": 20, "the rest": 4}, "shares_within_0.3_eV_of_the_conduction_band_bottom_percent": {"V 3d": 68, "O 2p": 14, "W 5d": 14, "the rest": 3}, "shares_of_the_highest_filled_state_percent": {"O 2p": 38, "W 5d": 30, "V 3d": 30, "the rest": 3}, "shares_of_the_lowest_empty_state_percent": {"V 3d": 56, "W 5d": 26, "O 2p": 13, "the rest": 4}, "other_spins_edge_below_the_valence_band_top_eV": 2.74, "other_spins_edge_above_the_conduction_band_bottom_eV": 0.82, "top_and_bottom_have_opposite_spins": false}, "structure": {"cell": {"a": 5.094, "b": 5.126, "c": 5.463, "alpha": 62.51, "beta": 62.38, "gamma": 60.82}, "sites": [["Mg", "1a", 0, 0, 0], ["Mg", "1a", 0.4942, 0.5106, 0.5013], ["V", "1a", 0.7064, 0.7073, 0.8776], ["W", "1a", 0.205, 0.2076, 0.3819], ["O", "1a", 0.0894, 0.8222, 0.6691], ["O", "1a", 0.3187, 0.5929, 0.1675], ["O", "1a", 0.4147, 0.1024, 0.6558], ["O", "1a", 0.5873, 0.9261, 0.171], ["O", "1a", 0.816, 0.4286, 0.6691], ["O", "1a", 0.9432, 0.3134, 0.1715]], "relaxed_in": "r²SCAN+U (U = 1 eV on V and 3 eV on W)", "starting_structure": "a calculated one from the Materials Project"}, "ground_state": {"method": "r²SCAN+U", "program": "our DFT code", "energy_above_hull_meV_per_atom": 63, "magnetic_order": "ferromagnetic"}, "notes_on_the_results": {"notes": ["The remaining notes are on the crystal's structure and ground state.", "The lowest calculated mixture of competing phases rests on the fitted energy of W, with which that metal's compounds are usually off by 0.1 eV for each of its atoms, and seldom by over 0.3. Alloys and other metal-rich compounds of W are left out in r²SCAN+U, and one of them might lower the mixture.", "The electrons with a U may settle in several states, and this is the lowest that a search found in this cell."]}, "run_times": {"this_property": ["Our DFT code, r²SCAN+U single point with density of states (10 atoms, 7×7×7 k-mesh, 2,028-point k-mesh for the density of states, spin-polarised): 2.1 min on 16 vCPUs (AMD EPYC)."]}}